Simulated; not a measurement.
{"formula": "TlPuO", "space_group": "P4/nmm", "property": "electric field gradients and quadrupole couplings", "method": {"name": "r²SCAN", "program": "dft", "known_error": "In our tests on 74 crystals, none a known magnet or with a U, 83 quadrupole couplings lay typically 10% from the measured ones, but small ones can be far off, and in four salts with nearly degenerate d orbitals Fe's Mössbauer splittings were mostly 1.6 to 3 times too large."}, "notes": ["The gradients are for atoms at rest. Vzz is the tensor's principal value of largest size. A coupling is the size of eQVzz/h, for the isotope's tabulated quadrupole moment Q (Stone, IAEA, INDC(NDS)-0833, 2021).", "Spin–orbit coupling is left out, which can move the gradients at and beside Tl and Pu. In our tests it moved some heavy elements' by next to nothing, and Bi's in Bi₂Se₃ by over half.", "We haven't compared a gradient at Tl with measurement, so the known error doesn't cover it.", "The gradients are those of the magnetic state, whose order, uneven filling of the orbitals or slight distortion can give a site a gradient or an asymmetry that the structure's symmetry forbids. Where it makes a site's atoms differ, the largest is given. An NQR line leaves out the hyperfine field of that order, which would split it.", "The remaining notes are on the crystal's structure and ground state.", "A partly filled 5f shell has several states in r²SCAN, and a calculation can end in one that is up to 0.1 eV per atom above the lowest, with another gap and another ranking of the magnetic orders. In our tests, r²SCAN's volumes for metals with moments on plutonium ran from 6% too small to 10% too large.", "The ground state's moments on plutonium are the spins alone, without the orbital moments that spin–orbit coupling brings. The real moments on plutonium, and their order, may be quite different, and in many such metals they vanish.", "DFT can miss strong correlation in the 5f bands of plutonium, so the real states at the Fermi level may be quite different.", "Without a U, r²SCAN can turn an insulating oxide or halide with moments into a metal.", "r²SCAN can give a metal moments that are too large, or that the real one lacks, and can choose the wrong order."], "caution": "Some of these results are doubtful; see the notes after them.", "values": {"sites": {"Tl": {"Vzz_1e21_V_per_m2": -19.5, "asymmetry": 0.14}, "Pu": {"Vzz_1e21_V_per_m2": null}, "O": {"Vzz_1e21_V_per_m2": 0.63, "asymmetry": 0.36, "Vzz_axis": "at right angles to c", "isotope": "17O", "quadrupole_coupling_size_MHz": 0.391, "highest_NQR_line_MHz": 0.115}}}, "structure": {"origin_choice": 2, "cell": {"a": 3.957, "c": 8.418}, "sites": [["Tl", "2c", 0.25, 0.25, 0.4008], ["Pu", "2c", 0.25, 0.25, 0.8572], ["O", "2a", 0.75, 0.25, 0]], "relaxed_in": "r²SCAN", "starting_structure": "a guess, made by putting other elements into another crystal's structure, and relaxing or resizing it with learned potentials"}, "ground_state": {"method": "r²SCAN", "program": "dft", "energy_above_hull_meV_per_atom": 1, "magnetic_order": "ferromagnetic", "kind_of_order_is_decided_in_this_method": false}, "notes_on_the_results": {"notes": ["In 10²¹ V/m², Vzz comes out as −10.5 (asymmetry 0.76) at Pu. That isn't given as a value, since the f shell may be partly filled, and this calculation can't be relied on for which of its orbitals are filled.", "By Löwdin's projections, O's p orbital along the axis of Vzz holds 1.59 electrons, and the two across it 1.61 each on average. These counts move charge from anions to cations, so they compare only between sites with like neighbours, and to about 0.03 electron. In our tests an imbalance of under 0.2 electron followed the gradient poorly.", "At Tl, a coarser mesh of k-points may change the gradient by up to a quarter, or by 0.04 × 10²¹ V/m² where it is small.", "The remaining notes are on the crystal's structure and ground state.", "The magnetic order is undecided, since an order that lay near or below parallel spins in rougher runs has no final run on this structure."]}, "run_times": {"this_property": ["r²SCAN single point with electric field gradients, 2 runs (12 atoms, spin-polarised): 1.7 min (350 k-points) and 14 min (720 k-points) on 16 vCPUs (Intel Xeon).", "r²SCAN single point (12 atoms, 324 k-points, spin-polarised): 8.9 min on 16 vCPUs (Intel Xeon).", "Together these used 6.6 vCPU-hours."]}}